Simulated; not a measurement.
{"formula": "ZrSnS3", "space_group": "Pnma", "property": "band gap under pressure", "method": {"name": "r²SCAN+rVV10, from cells of slightly less and more volume with the shape and atoms relaxed, at 0 K", "program": "dft", "known_error": "In our tests of r²SCAN on nine mostly stiff crystals without moments, the gap's dE/d ln V was on average 1.0 eV from the measured one and its dE/dP 7 meV per GPa, though a soft crystal's error per GPa can be many times that."}, "notes": ["Its molecules, chains or layers are only weakly bound to one another, so the modulus, and any slope per GPa, is rough.", "The slopes leave out spin–orbit coupling, which can change them.", "The remaining notes are on the crystal's structure and ground state.", "The gap in r²SCAN+rVV10 is typically 20 to 30% too narrow, by our tests."], "structure": {"cell": {"a": 9.303, "b": 3.728, "c": 13.83}, "sites": [["Zr", "4c", 0.1622, 0.25, 0.0484], ["Sn", "4c", 0.0445, 0.25, 0.6715], ["S", "4c", 0.0113, 0.25, 0.8921], ["S", "4c", 0.1702, 0.25, 0.4928], ["S", "4c", 0.2719, 0.25, 0.2167]], "relaxed_in": "r²SCAN+rVV10", "starting_structure": "a measured one from the Crystallography Open Database"}, "values": {"gap_slope_with_pressure_meV_per_GPa": null, "gap_slope_with_log_volume_eV": null, "least_direct_gap_slope_with_log_volume_eV": 3.18, "hydrostatic_bulk_modulus_GPa": 30.3}, "ground_state": {"method": "r²SCAN+rVV10", "program": "dft", "energy_above_hull_meV_per_atom": 0, "band_gap_eV": 1.13, "band_gap_with_spin_orbit_eV": 1.13, "magnetic_order": "none"}, "notes_on_the_results": {"notes": ["With 2% less and more volume (steps of 0.02 in ln V), and the shape and atoms relaxed, the pressure changes by +0.67 and −0.55 GPa, which is a bulk modulus of 30.3 GPa. Each 1% of volume changes a by 0.43%, b by 0.12% and c by 0.45%.", "The r²SCAN+rVV10 gap changes by −66 meV when squeezed and by +58 meV when stretched. Those make no single slope, as the bottom of the conduction bands moves to another k-point when squeezed. The squeezed side alone gives a dE/d ln V of 3.32 eV and the stretched side 2.91, and neither counts as a result.", "The least direct gap changes by −67 meV when squeezed and by +60 meV when stretched, so its dE/d ln V is 3.18 eV and its dE/dP is −105.0 meV per GPa."]}, "run_times": {"this_property": ["r²SCAN+rVV10 relaxation in a fixed cell, 6 runs (20 atoms, 84 k-points): from 12 s (1 step) to 31 s (6 steps) on 16 vCPUs (AMD EPYC), summing to 2.3 min.", "r²SCAN+rVV10 single point with band energies, 3 runs (20 atoms, 20 k-points): from 7 s (bands at 28 k-points) to 9 s (bands at 31 k-points) on 16 vCPUs (AMD EPYC), summing to 25 s.", "Together these used 43 vCPU-minutes."]}}